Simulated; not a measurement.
{"formula": "BaP2", "space_group": "P2_1/c", "property": "orbital make-up of the electronic states", "method": {"name": "r²SCAN+rVV10, with Löwdin's projections of the states", "program": "our DFT code", "known_error": "In our tests on 61 crystals, our DFT code and VASP agreed within 0.05 eV on a centre and 1 point on a share nine times in ten, but another choice of orbitals often changes a share by 10 to 60% of itself, and typically moves a centre by 0.1 eV, or by 0.3 for an early metal's d and 0.7 for a metal's p."}, "notes": ["Our DFT code projects the states on free atoms' orbitals, made orthogonal by Löwdin's method, and our own script averages over energy, so counts and shares are approximate.", "A shell's centre is the mean energy of the middle 80% of its filled states, over all its element's atoms, and its marks are the means around their 10% and 90% points. Its count includes its share of the bonds, so a formally empty shell has one too.", "Energies are from the valence-band top, and states are counted down to −17 eV. A shell may have gaps between its marks, so its centre is a mean and needn't be a level. Weight in a distant band can pull a mark far out, and the centre too.", "The shares of the highest filled and the lowest empty state are means over any states that are degenerate with them. Those within 0.3 eV can differ, since a flatter band nearby can outweigh that state.", "The rest of the states lies in shells that aren't named, such as most elements' outer s, or in no orbital, as between the atoms. Most metals' empty p shells aren't projected on, so their neighbours' counts and shares take in part of that weight.", "The empty d shell of Ba is projected on for the shares, and not for the counts.", "The d shell of Ba is wide enough to take in part of the neighbours' states, so its weight in the filled states can be too high.", "These states are calculated without spin–orbit coupling, which would split Ba 5p."], "caution": "The crystal's structure or ground state is in some doubt; see the notes after the results.", "structure": {"cell": {"a": 6.373, "b": 12.168, "c": 7.71, "beta": 126.72}, "sites": [["Ba", "2a", 0, 0, 0], ["Ba", "4e", 0.273, 0.161, 0.6663], ["P", "4e", 0.1765, 0.7054, 0.3478], ["P", "4e", 0.3196, 0.6261, 0.9685], ["P", "4e", 0.432, 0.6077, 0.3047]], "relaxed_in": "r²SCAN+rVV10", "starting_structure": "a calculated one from the Materials Project"}, "values": {"filled_shells": {"Ba 5p": {"electrons_per_atom": 6.0, "centre_eV": -13.49, "lower_mark_eV": -14.1, "upper_mark_eV": -12.4}, "P 3p": {"electrons_per_atom": 4.0, "centre_eV": -3.23, "lower_mark_eV": -8.7, "upper_mark_eV": -0.7}}, "shares_within_0.3_eV_of_the_valence_band_top_percent": {"P 3p": 78, "Ba 5d": 14, "the rest": 8}, "shares_within_0.3_eV_of_the_conduction_band_bottom_percent": {"Ba 5d": 61, "P 3p": 24, "the rest": 15}, "shares_of_the_highest_filled_state_percent": {"P 3p": 84, "Ba 5d": 9, "the rest": 7}, "shares_of_the_lowest_empty_state_percent": {"Ba 5d": 64, "P 3p": 23, "the rest": 13}}, "ground_state": {"method": "r²SCAN+rVV10", "program": "our DFT code", "energy_above_hull_meV_per_atom": 0, "magnetic_order": "none"}, "notes_on_the_results": {"notes": ["The highest energy at which Ba 5p holds most of the states is −12.61 eV, with no empty range between that and the next filled states.", "The remaining notes are on the crystal's structure and ground state.", "At its size, the gap in r²SCAN+rVV10 is typically 20 to 40% too narrow, by our tests, and can be under half the real one."]}, "run_times": {"this_property": ["Our DFT code, r²SCAN+rVV10 single point with density of states, 2 runs (18 atoms, 75 k-points, 405-point k-mesh for the density of states): 27 to 83 s each on 16 vCPUs.", "Of these, the runs added for the analysis of the shells used 7.2 vCPU-minutes.", "Of these, the runs added for the analysis of the band edges used 22 vCPU-minutes."]}}